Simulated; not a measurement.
{"formula": "Tl2OsBr4Cl2", "space_group": "C2/m", "property": "band gap", "method": {"name": "HSE06, without phonons or spin–orbit coupling", "program": "dft", "known_error": "In our one test on a magnet of a 4d or 5d metal HSE06's gap was about 2 eV wider than the measured one, and in 44 magnetic insulators of 3d metals it missed by 0.7 eV on average."}, "notes": ["Whether the gap is direct is judged in the zone of the magnetic cell, which is twice as large as the crystal's primitive cell and folds its bands.", "Spin–orbit coupling, which is left out, may change this gap.", "The remaining notes are on the crystal's structure and ground state.", "The magnetic orders were compared without spin–orbit coupling, which is strong on Os, and can change which is lowest.", "r²SCAN+rVV10 can choose the wrong magnetic order, or give one to a crystal that really has none."], "values": {"band_gap_eV": 1.34, "gap_type": "indirect", "least_direct_gap_eV": 1.41, "band_gap_with_spin_orbit_eV": null}, "structure": {"cell": {"a": 11.744, "b": 7.341, "c": 7.486, "beta": 128.86}, "sites": [["Tl", "4i", 0.249, 0, 0.7264], ["Os", "2a", 0, 0, 0], ["Br", "8j", 0.0225, 0.2401, 0.7864], ["Cl", "4i", 0.2495, 0, 0.2821]], "relaxed_in": "r²SCAN+rVV10", "starting_structure": "a calculated one from the Alexandria database"}, "ground_state": {"method": "r²SCAN+rVV10", "program": "dft", "energy_above_hull_meV_per_atom": 0, "band_gap_eV": 0.43, "band_gap_with_spin_orbit_eV": 0.44, "magnetic_order": "antiferromagnetic"}, "notes_on_the_results": {"notes": ["HSE06 with spin–orbit coupling isn't set up here for magnets. The change that the coupling makes in r²SCAN+rVV10 would leave a gap of 1.35 eV, but what it does to this partly filled shell there needn't hold in HSE06."]}, "run_times": {"this_property": ["HSE06 single point with band energies (18 atoms, 3×3×3 k-mesh, bands at 8 k-points, spin-polarised): 45 s on 32 vCPUs (Intel Xeon)."]}}